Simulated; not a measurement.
{"formula": "C34H32CoN6O6", "space_group": "P-1", "property": "magnetic ground state among collinear orders", "method": {"name": "r²SCAN+rVV10", "program": "dft", "known_error": "On insulators without a U in our tests, it told rightly whether a magnet has a net moment or is an antiferromagnet in 124 of 135, missed measured ordered moments by 0.4 μB on average, and gave an order to 9 of 22 that really have none. Its competing phases and elements may have used any of our builds. Put on one zero, their energies agreed within 0.13 meV per atom in nine of ten, but about one magnetic run in fifty ended in another state."}, "notes": ["The moments are spins alone, and a site's is that within a sphere whose radius is about 0.4 of its atom's shortest bond.", "A label such as N1 counts that element's sites, in the structure's order.", "Without a U, the gap in r²SCAN+rVV10 of a compound with moments on an open d shell can be several times too narrow."], "caution": "Some of these results are doubtful; see the notes after them.", "values": {"magnetic_order": "ferromagnetic", "kind_of_order_is_decided_in_this_method": false, "net_moment_μB_per_formula_unit": 3.0, "magnetisation_T": 0.048, "site_moments_μB": {"N1": 0.03, "Co": 2.6}, "list_of_orders": [{"order": "spins opposed in all of the Co–Co pairs at 5.93 Å, all at 9.44 Å and all at 13.47 Å", "energy_meV_per_magnetic_atom": -0.4}, {"order": "spins opposed in all of the Co–Co pairs at 5.93 Å, all at 9.44 Å and none at 13.47 Å", "energy_meV_per_magnetic_atom": -0.4}, {"order": "spins opposed in all of the Co–Co pairs at 5.93 Å, none at 9.44 Å and none at 13.47 Å", "energy_meV_per_magnetic_atom": -0.4}, {"order": "spins opposed in all of the Co–Co pairs at 5.93 Å, none at 9.44 Å and all at 13.47 Å", "energy_meV_per_magnetic_atom": -0.4}, {"order": "parallel spins", "energy_meV_per_magnetic_atom": 0}]}, "structure": {"cell": {"a": 5.93, "b": 9.436, "c": 13.469, "alpha": 91.15, "beta": 92.69, "gamma": 103.67}, "sites": [["N", "2i", 0.0199, 0.2158, 0.9553], ["N", "2i", 0.0934, 0.5236, 0.4788], ["N", "2i", 0.3294, 0.1371, 0.7475], ["H", "2i", 0.0528, 0.5921, 0.8403], ["H", "2i", 0.0256, 0.2065, 0.7462], ["H", "2i", 0.004, 0.2364, 0.5628], ["H", "2i", 0.0818, 0.87, 0.7456], ["H", "2i", 0.1963, 0.7215, 0.61], ["H", "2i", 0.3285, 0.5955, 0.1573], ["H", "2i", 0.3324, 0.8331, 0.0793], ["H", "2i", 0.3032, 0.0608, 0.8648], ["H", "2i", 0.373, 0.2826, 0.985], ["H", "2i", 0.3595, 0.9053, 0.4481], ["H", "2i", 0.3684, 0.9261, 0.9157], ["H", "2i", 0.3147, 0.1751, 0.4622], ["H", "2i", 0.3665, 0.9299, 0.2642], ["H", "2i", 0.4059, 0.53, 0.913], ["H", "2i", 0.484, 0.5636, 0.4008], ["H", "2i", 0.4004, 0.589, 0.7328], ["Co", "1a", 0, 0, 0], ["C", "2i", 0.022, 0.6943, 0.6364], ["C", "2i", 0.0421, 0.223, 0.2889], ["C", "2i", 0.0416, 0.486, 0.8718], ["C", "2i", 0.1392, 0.4295, 0.404], ["C", "2i", 0.1685, 0.6169, 0.1261], ["C", "2i", 0.1723, 0.7497, 0.0831], ["C", "2i", 0.1578, 0.1824, 0.7], ["C", "2i", 0.1451, 0.1973, 0.5977], ["C", "2i", 0.2225, 0.3155, 0.9532], ["C", "2i", 0.2402, 0.4513, 0.9127], ["C", "2i", 0.2666, 0.2603, 0.2536], ["C", "2i", 0.3326, 0.1719, 0.1699], ["C", "2i", 0.3629, 0.4676, 0.3686], ["C", "2i", 0.3191, 0.1644, 0.5423], ["C", "2i", 0.4265, 0.3828, 0.2947], ["C", "2i", 0.5, 0.8802, 0.4082], ["C", "2i", 0.5025, 0.8932, 0.3058], ["O", "2i", 0.1765, 0.063, 0.1365], ["O", "2i", 0.3055, 0.0126, 0.9295], ["O", "2i", 0.4652, 0.789, 0.8595]], "relaxed_in": "r²SCAN+rVV10", "starting_structure": "a measured one from the Crystallography Open Database"}, "ground_state": {"method": "r²SCAN+rVV10", "program": "dft", "energy_above_hull_meV_per_atom": 203}, "notes_on_the_results": {"notes": ["By their coarse meshes of k-points, the list's energies can be several meV off.", "The lowest orders that were compared lie within 1 meV per magnetic atom of each other, so in this method the crystal would order only below about 10 K, if at all, unless other pairs of spins couple more strongly.", "Its volume ends 8% smaller than in the measured structure from which it began. The calculation leaves out thermal and zero-point expansion.", "The magnetic order is undecided, since the lowest states are too close to rank with confidence. One of them has opposed spins and no net moment, and the values are for another.", "No state is clearly lower than this one, of those found from nine collinear starts. The list's distances and energies, per Co, are from rougher runs with fewer k-points, on the structure relaxed from parallel spins. With the full k-points, and relaxed only where that promised a gain, the best other state lies 0.4 meV per Co lower. That is so slight that parallel spins are shown by convention. The list leaves out further states, from −0.1 up.", "Other spin states of Co were relaxed from the one that is given, of a net 3 μB per Co, with any net moment held. They kept its symmetry, so another distortion could lower them. The state of 1 μB lies 193 meV per Co higher."]}}